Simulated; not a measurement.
{"formula": "CsTlBeF4", "space_group": "P2_1/m", "property": "effective masses", "method": {"name": "r²SCAN without spin–orbit coupling or phonons, as the bare bands' conductivity masses, averaged over each edge's carriers at 300 K", "program": "The DFT code and BoltzTraP2 26.3.1", "known_error": "Without spin–orbit coupling, masses in compounds of Tl, Pb, Bi, Po or At can be far off, and in our tests on two lead chalcogenides were about four times the measured ones or more."}, "notes": ["A carrier's mass is the harmonic mean over directions.", "The distance to the next band is the least at one k-point, among the states within 0.1 eV of the edge.", "Spin–orbit coupling on its heavy atoms can change the masses markedly.", "Values are capped at 50 mₑ. A heavier mass is only rough, and the interpolation's noise can make it far too light.", "Coordinates of k are in the reciprocal axes of the conventional cell.", "The remaining notes are on the crystal's structure and ground state.", "Without spin–orbit coupling, the gap in r²SCAN of a halide of Tl or Pb is typically about 10% too narrow.", "With spin–orbit coupling a gap in r²SCAN is usually too narrow, so it needn't be nearer the real one than the gap without."], "values": {"electron_mass_mₑ": 0.7, "electron_masses_by_direction_mₑ": {"along b": 0.44, "at 3° from a": 0.57, "at 3° from the normal to the ab plane": 3.8}, "electron_density_of_states_mass_mₑ": 1.4, "effective_density_of_conduction_states_at_300_K_per_cm3": 4.4e+19, "conduction_bottom_at": "near k = (0.5, 0.33, −0.01)", "distance_to_the_next_conduction_band_eV": 0.42, "hole_mass_mₑ": 2.7, "hole_masses_by_direction_mₑ": {"along a": 1.4, "along b": 2.7, "normal to the ab plane": "over 50"}, "hole_density_of_states_mass_mₑ": 7.3, "effective_density_of_valence_states_at_300_K_per_cm3": 5e+20, "valence_top_at": "near k = (0.5, 0.33, −0.01)", "distance_to_the_next_valence_band_eV": 0.0}, "structure": {"cell": {"a": 5.545, "b": 5.929, "c": 8.013, "beta": 104.33}, "sites": [["Cs", "2e", 0.2167, 0.25, 0.1145], ["Tl", "2e", 0.817, 0.25, 0.5029], ["Be", "2e", 0.3919, 0.25, 0.7244], ["F", "2e", 0.347, 0.25, 0.5209], ["F", "2e", 0.6758, 0.25, 0.8066], ["F", "4f", 0.2689, 0.0353, 0.7767]], "relaxed_in": "r²SCAN", "starting_structure": "a calculated one from the Alexandria database"}, "ground_state": {"method": "r²SCAN", "program": "dft", "energy_above_hull_meV_per_atom": 15, "magnetic_order": "none"}, "notes_on_the_results": {"notes": ["Holes, whose edge lies at a point near k = (0.5, 0.33, −0.01): 1.37 mₑ along a, 2.71 along b and over 340 normal to the ab plane, with a harmonic mean of 2.73. Their density-of-states mass, with all bands and valleys, is 7.34 mₑ. At the edge's own wavevector, the next band lies 0.21 eV lower. Among the states within 0.1 eV of the edge, that vertical distance falls to zero."]}, "run_times": {"this_property": ["r²SCAN single point with band energies, 6 runs (14 atoms, 40 k-points): from 9 s (bands at 320 k-points) to 16 s (bands at 269 k-points) on 16 vCPUs (Intel Xeon), summing to 75 s.", "r²SCAN single point with band energies (14 atoms, 40 k-points, bands at 2 k-points): 10 s on 4 vCPUs (Intel Xeon).", "BoltzTraP2, band interpolation and Boltzmann transport (14 atoms, 4 bands, 725 irreducible k-points): 30 s on 4 vCPUs (AMD EPYC).", "Together these used 23 vCPU-minutes."]}}